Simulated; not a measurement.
{"formula": "La2MgPt4Si3", "space_group": "P-4m2", "property": "plasma frequency and Fermi velocity", "method": {"name": "r²SCAN", "program": "The DFT code and BoltzTraP2 26.3.1", "known_error": "In our tests on 28 metals, its plasma frequencies missed the measured ones by 13% in the median and were mostly too high, most of all in the magnets Fe and FeSn, at 1.7 and 2.6 times the measured."}, "notes": ["BoltzTraP2 interpolated the bands from 276 irreducible k-points. The sums over the Fermi surface are at 300 K, without spin–orbit coupling. The plasma frequency is Drude's, unscreened. All electrons are taken to have one mean free path λ, which isn't calculated. Correlations that make electrons heavier are left out."], "structure": {"cell": {"a": 4.303, "c": 10.158}, "sites": [["La", "2g", 0, 0.5, 0.2522], ["Mg", "1a", 0, 0, 0], ["Pt", "1c", 0.5, 0.5, 0.5], ["Pt", "1d", 0, 0, 0.5], ["Pt", "2g", 0, 0.5, 0.8625], ["Si", "1b", 0.5, 0.5, 0], ["Si", "2g", 0, 0.5, 0.6242]], "relaxed_in": "r²SCAN", "starting_structure": "a calculated one from the Alexandria database"}, "values": {"plasma_frequency_eV": 3.93, "rms_fermi_velocity_1e5_m_per_s": 5.33, "resistivity_times_mean_free_path_1e-16_ohm_m2": 17.7, "lowest_plasma_frequency_eV": 2.21, "highest_plasma_frequency_eV": 4.55, "resistivity_times_mean_free_path_along_best_axis_1e-16_ohm_m2": 13.3, "resistivity_times_mean_free_path_along_worst_axis_1e-16_ohm_m2": 51.3}, "ground_state": {"method": "r²SCAN", "program": "dft", "energy_above_hull_meV_per_atom": 14, "magnetic_order": "none"}, "notes_on_the_results": {"notes": ["The plasma frequency is 4.55 eV in the ab plane and 2.21 along c, with a root mean square of 3.93. On their own k-mesh, these sums have 0.39 states per eV and atom at the Fermi level.", "The resistivity times λ is 13.3 × 10⁻¹⁶ Ω m² in the ab plane and 51.3 along c, with a harmonic mean of 17.7."]}, "run_times": {"this_property": ["r²SCAN single point with band energies (10 atoms, 256 k-points, bands at 50 k-points): 25 s on 4 vCPUs (AMD EPYC).", "r²SCAN single point with band energies, 4 runs (10 atoms, 256 k-points): from 14 s (bands at 126 k-points) to 33 s (bands at 320 k-points) on 16 vCPUs (AMD EPYC), summing to 86 s.", "BoltzTraP2, band interpolation and Boltzmann transport, 3 runs (10 atoms, 7 bands): from 4 s (50 irreducible k-points) to 5 s (276 irreducible k-points) on 4 vCPUs (AMD EPYC), summing to 14 s.", "Together these used 26 vCPU-minutes."]}}